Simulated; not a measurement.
{"formula": "Rb3MnO3", "space_group": "P2_1/c", "property": "lattice thermal conductivity", "of": {"temperature_K": 300}, "method": {"name": "the phonons' Boltzmann equation with three-phonon, four-phonon and isotope scattering but none by spins, and wave-like tunnelling between branches, on forces from r²SCAN+U", "program": "The DFT code, phono3py 4.13 and FourPhonon 1.3, with our own scripts for the force constants", "known_error": "In our test of r²SCAN near 300 K on 7 crystals with such strongly damped phonons, it was typically a factor of 1.4 from the measured value, and mostly too low. None of those was a metal or a magnet, or held hydrogen."}, "notes": ["The crystal is taken as perfectly ordered, and any mixing of its elements on one kind of site, as in a solid solution, would usually lower the conductivity, and greatly if their masses differ widely.", "The conductivity is a mean over directions, for the perfect lattice as it is at 0 K, whether or not that survives to this temperature.", "The force constants were fitted to the forces in 70 randomly displaced supercells, with Born charges found by perturbation theory with PBEsol+U, on the crystal as relaxed in that, with a U of 3.9 eV on Mn.", "The forces are those of the antiferromagnetic state that was calculated, at 0 K. Heat that the spins carry is left out, and so is their scattering of phonons. That scattering would lower the lattice's part, above all where the spins are disordered. In our test at 300 K, MnF₂, MnO and MnTe, and NiO and Fe₂O₃ with a U, came out at 0.7 to 1.4 times their measured conductivities, but Cr₂O₃ at 3.4 times.", "The strongest bonds set the cubic forces' share, which says little of a loosely held atom.", "The carriers' medians are weighted by the heat that each mode carries, and that of the free path needn't be the product of the other two. These medians follow whichever modes still carry the heat, so more scattering can raise them.", "Branches are counted from the lowest at each wavevector.", "The phonons' mesh has 245 wavevectors, and a listed mode's share of the heat is that of all its equivalent wavevectors together. The modes nearest Γ also stand for the longer waves that the mesh misses, so their shares, and those of the lowest frequencies, depend on the mesh.", "Tunnelling between branches is in the conductivity, and is left out of the shares of the heat and of the medians.", "An element's sites are numbered in the order in which the structure lists them.", "The heat capacity and the diffusivity too are the vibrations' alone.", "Wavevectors q are in the reciprocal axes of the conventional cell.", "The remaining notes are on the crystal's structure and ground state.", "In our tests on oxides, the gap in r²SCAN with a U missed measured ones by 0.5 eV on average, and was about as often too wide as too narrow.", "r²SCAN+U can choose the wrong magnetic order, or give one to a crystal that really has none."], "caution": "Some of these results are doubtful; see the notes after them.", "structure": {"cell": {"a": 6.911, "b": 11.839, "c": 7.042, "beta": 98.7}, "sites": [["Rb", "4e", 0.0083, 0.2251, 0.0717], ["Rb", "4e", 0.3432, 0.512, 0.6436], ["Rb", "4e", 0.469, 0.2094, 0.4967], ["Mn", "4e", 0.156, 0.5035, 0.1552], ["O", "4e", 0.1031, 0.0713, 0.4062], ["O", "4e", 0.2693, 0.1164, 0.802], ["O", "4e", 0.2998, 0.6246, 0.2711]], "relaxed_in": "r²SCAN+U (U = 1.7 eV on Mn)", "starting_structure": "a calculated one from the Materials Project"}, "values": {"conductivity_W_per_m_K": 1.0, "conductivity_by_axis_W_per_m_K": {"a": 1.0, "b": 0.85, "c": 1.2}, "principal_conductivities_W_per_m_K": [0.85, 0.94, 1.4], "isotopically_pure_conductivity_W_per_m_K": 1.0, "conductivity_in_100_nm_grains_W_per_m_K": 0.89, "conductivity_by_axis_within_one_100_nm_grain_W_per_m_K": {"a": 0.85, "b": 0.73, "c": 1.0}, "frequency_below_which_heat_is_carried_in_100_nm_grains_cm-1": {"50%": 39, "90%": 348}, "percent_of_heat_by_the_lowest_three_branches_in_100_nm_grains": 57, "lattice_thermal_diffusivity_mm2_per_s": 0.58, "isochoric_heat_capacity_MJ_per_m3_K": 1.8, "heat_carriers": {"median_free_path_nm": 12, "median_speed_km_per_s": 1.7, "median_lifetime_ps": 6.6, "percent_of_heat_capacity_that_carries_half_the_heat": 0.76}, "frequency_below_which_heat_is_carried_cm-1": {"50%": 32, "90%": 268}, "percent_of_heat_by_frequency_cm-1": {"0 to 100": 82, "100 to 200": 6, "200 to 300": 2, "300 to 400": 1, "400 to 500": 1, "500 to 600": 6, "over 600": 1}, "percent_of_heat_by_branch": {"1": 21, "2": 25, "3": 20, "4": 4, "5": 3, "6": 1, "7 to 84": 28}, "modes_that_carry_the_most_heat": [{"branch": 3, "at": "q = (0, 0, 1/7)", "equivalent_wavevectors": 2, "frequency_cm-1": 26, "speed_km_per_s": 3.9, "lifetime_ps": 18, "percent_of_heat": 4.0}, {"branch": 2, "at": "q = (0, 1/5, 1/7)", "equivalent_wavevectors": 4, "frequency_cm-1": 21, "speed_km_per_s": 2.3, "lifetime_ps": 26, "percent_of_heat": 3.2}, {"branch": 3, "at": "q = (1/7, 0, 0)", "equivalent_wavevectors": 2, "frequency_cm-1": 26, "speed_km_per_s": 3.7, "lifetime_ps": 15, "percent_of_heat": 3.1}, {"branch": 2, "at": "q = (1/7, 0, 0)", "equivalent_wavevectors": 2, "frequency_cm-1": 16, "speed_km_per_s": 2.2, "lifetime_ps": 40, "percent_of_heat": 2.9}, {"branch": 3, "at": "q = (0, 1/5, 0)", "equivalent_wavevectors": 2, "frequency_cm-1": 21, "speed_km_per_s": 3.5, "lifetime_ps": 20, "percent_of_heat": 2.8}, {"branch": 2, "at": "q = (0, 0, 1/7)", "equivalent_wavevectors": 2, "frequency_cm-1": 15, "speed_km_per_s": 2.2, "lifetime_ps": 34, "percent_of_heat": 2.5}, {"branch": 2, "at": "q = (1/7, 1/5, 0)", "equivalent_wavevectors": 4, "frequency_cm-1": 21, "speed_km_per_s": 2.2, "lifetime_ps": 19, "percent_of_heat": 2.2}, {"branch": 3, "at": "q = (1/7, 1/5, 0)", "equivalent_wavevectors": 4, "frequency_cm-1": 32, "speed_km_per_s": 3.3, "lifetime_ps": 7.4, "percent_of_heat": 1.9}], "heat_capacity_weighted_anharmonic_linewidth_percent_of_frequency": 4.4, "cubic_forces_at_classical_thermal_displacements_percent_of_harmonic": 23, "four_phonon_percent_of_heat_carrying_phonons_scattering": 9, "tunnelling_percent_of_conductivity": 24}, "ground_state": {"method": "r²SCAN+U", "program": "dft", "energy_above_hull_meV_per_atom": 0, "magnetic_order": "antiferromagnetic"}, "notes_on_the_results": {"notes": ["The direction of the lowest principal value lies along b.", "The conductivity would be 9% higher without four-phonon scattering, and unchanged in the relaxation-time approximation.", "Our own correction for the longest sound waves, which phono3py's mesh samples poorly, gives 12% of the conductivity.", "The grains' walls are taken to scatter every phonon. The conductivity in grains includes 0.25 W/(m K) of tunnelling, which was calculated again with the walls' scattering added to the modes' widths. The values by axis within one grain include tunnelling.", "Tunnelling isn't calculated again for the mean values without four-phonon scattering and with one isotope of each element, but is held at 0.25 W/(m K).", "By the fitted force constants, the lowest optical mode at Γ is 40 cm⁻¹, with 94% of its kinetic energy on Rb (74% on Rb1 and 16% on Rb3); and the lowest mode of the waves that double the cell, at q = (0, 1/2, 0), is 24 cm⁻¹, with 76% of its kinetic energy on Rb (30% on Rb1 and 23% on Rb3), 12% on O and 12% on Mn. Under 40 cm⁻¹ the fit can be off by tens of cm⁻¹, and can hide a weak instability. A mode can be low because its atoms are heavy, so these shares needn't show which atom is held most loosely.", "At 300 K its phonons are strongly damped. Heat then also shifts their frequencies, which is left out, and can change the value by a third or more.", "A separate calculation of its harmonic spectrum, by frozen waves, found no imaginary mode at its own wavevectors."]}, "run_times": {"this_property": ["Drawing of randomly displaced supercells: 2 s on 4 vCPUs (AMD EPYC).", "r²SCAN+U single point, 74 runs (spin-polarised): from 12 s (84 atoms, 2 k-points) to 6.2 min (140 atoms, 6 k-points) on 16 vCPUs, summing to 68 min.", "PBEsol+U single point, 2 runs (28 atoms, 18 k-points, spin-polarised): 43 to 53 s each on 4 vCPUs (Intel Xeon).", "PBEsol+U single point (28 atoms, 64 k-points, spin-polarised): 78 s on 16 vCPUs (Intel Xeon).", "PBEsol+U search for the lowest filling of the orbitals (28 atoms, 6 k-points, spin-polarised, light settings): 34 s on 4 vCPUs (Intel Xeon).", "PBEsol+U relaxation (28 atoms, 18 k-points, spin-polarised, 5 steps): 15 s on 16 vCPUs (AMD EPYC).", "PBEsol+U single point with band energies, 2 runs (28 atoms, 64 k-points, spin-polarised): 80 s (bands at 60 k-points) and 92 s (bands at 29 k-points) on 16 vCPUs (Intel Xeon).", "PBEsol+U DFPT permittivity and Born charges with their ground state (28 atoms, 36 k-points, further k-points of its own for the field's response, spin-polarised): 2.4 min on 16 vCPUs (Intel Xeon).", "phono3py and FourPhonon, phonon Boltzmann transport with three-phonon scattering and randomly sampled four-phonon processes, after a fit of force constants to given forces (28 atoms, 245 three-phonon q-points): 11 min on 16 vCPUs (AMD EPYC).", "Together these used 23 vCPU-hours."]}}